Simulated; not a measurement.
{"material": "amorphous Al₀.₇Si₀.₃O₁.₆₅ on Si", "family": "amorphous insulators on silicon, germanium and other cubic channels", "design": {"channel": "Si", "host": "Al", "guest": "Si", "share": 0.3, "nitrogen": 0}, "what": "one periodic stack of amorphous Al₀.₇Si₀.₃O₁.₆₅ and Si(001), with two interfaces", "formula": "Al36O100Si103", "method": "A stack is periodic, with two abrupt interfaces on Si(001), and has no native oxide, interlayer, hydrogen or fixed charge. The insulator has just enough extra anions to take the electrons of the faces' cut bonds. The insulator was melted and quenched between the faces by the learned potential PET-MAD, with every mass set to 25 u, under restraints that keep the channel whole, its back bonds free of anions, the anions apart and the film unpolarised. Then r²SCAN relaxed it for up to about eight steps at one k-point, with the channel's inner planes held, and lined up the two sides by the potentials at their atoms. The insulator's edges are medians over 6 cells of the glass alone, which PET-MAD quenched and r²SCAN relaxed. They are from PBE0 with 1/ε∞ of exact exchange, in one snapshot of PET-MAD's zero-point and 300 K vibrations. The channel's edges are HSE06's at r²SCAN's lattice, with the valence edge raised as spin–orbit coupling raises r²SCAN's. The code is our DFT code, but for the channel's lattice and spin–orbit shift and the glass's ε∞, which are VASP's.", "check_against_measurements": {"summary": "This method failed its check, against internal photoemission from one group on 12 channels and photoemission from seven groups on silicon. Between channels, a change in the insulator's conduction edge over the channel's valence edge was 0.68 eV off (root mean square), where 0.5 was allowed and predicting no change gives 0.70. A change of insulator was 0.69 eV off for electrons, against 0.64, and 0.87 for holes, against 0.92. Without silica, both were about twice as far off as predicting no change. Against internal photoemission, the conduction edges of insulators other than silica lay 0.5 eV too low on silicon, on average, and 0.5 eV too high on germanium. Barriers for holes were 0.7 eV too high on average, and Al₂O₃'s and HfO₂'s on silicon 0.9 to 2.3 eV too high. Nine of the alloy channels weren't compared, SiGe among them. The channel's gap, which the barrier for electrons subtracts, is unchecked, as are the density, the permittivity and the bonds.", "properties": {}}, "caveats": ["The potential feels no long-range field, and it sets where the ions near the interface end up, and so the interface's dipole. Melting eight pairs again in r²SCAN moved their mean barriers by up to 0.7 eV, and the standard errors leave that out.", "A stack has a gap if r²SCAN gives it over 0.3 eV at its one k-point. The others are averaged in, and the mean is unsound if they are the majority.", "By our own rule, a cell is partly crystallised if its cations' strongest Bragg peak is over half a perfect crystal's. Glassy ones have 0.15 to 0.4 of it, and some lie between.", "The hybrid's gaps of these glasses can miss those of real films by about 2 eV either way. Silica's is 9.9 eV against a measured 8.9 (Afanas'ev and Stesmans, 2000)."], "why_null": "On silicon, melts by this potential put the conduction edges of Al₂O₃, AlN and ZrO₂ 0.9 to 1.7 eV below those from internal photoemission, so such melts' barriers are left null where the cations are mostly Al or mostly Zr.", "against_photoemission": "This very pair wasn't compared. In the check's Al₂O₃ on Si, the insulator's conduction edge over the channel's valence edge is 1.37 eV below the median of 4 series of measurements (whose values span 0.6 eV), and the barrier for holes is 1.87 eV above the median of 6 series of measurements (whose values span 1.0 eV). This design may miss by another amount.", "this_stack": {"electron_barrier_ev": null, "hole_barrier_ev": null, "r2scan_gap_at_one_k_point_ev": 1.199}, "mean_of_all_stacks": {"electron_barrier_ev": null, "hole_barrier_ev": null, "percent_with_a_gap": 100.0}, "partly_crystallised": false, "strongest_bragg_peak_of_the_cations": 0.236, "mean_atom_of_the_channel_faces": {"bonds_to_insulator_anions": 2.0, "bonds_to_insulator_cations": 0.0, "bonds_along_the_face": 0.0, "share_with_under_four_bonds": 0.0}, "largest_force_left_ev_angstrom": 0.097, "quench_ps": 13.8, "structure_from_learned_potential": {"lattice_angstrom": [[10.88, 0.0, 0.0], [0.0, 10.88, 0.0], [0.0, 0.0, 31.322]], "sites_fractional": [["Si", 0.033, 0.0167, 0.4298], ["Si", 0.2277, 0.2338, 0.4366], ["Si", 0.9731, 0.484, 0.4294], ["Si", 0.2759, 0.7788, 0.4298], ["Si", 0.4756, 0.9885, 0.436], ["Si", 0.7812, 0.2656, 0.4435], ["Si", 0.5386, 0.5267, 0.4422], ["Si", 0.7472, 0.734, 0.4323], ["Si", 0.1252, 0.3755, 0.3917], ["Si", 0.3743, 0.1316, 0.3922], ["Si", 0.1355, 0.8793, 0.3849], ["Si", 0.3831, 0.6193, 0.3962], ["Si", 0.6307, 0.3716, 0.3977], ["Si", 0.8751, 0.1238, 0.3945], ["Si", 0.6281, 0.8813, 0.3947], ["Si", 0.873, 0.6241, 0.3856], ["Si", 0.9993, 0.2489, 0.3485], ["Si", 0.2578, 0.0085, 0.345], ["Si", 0.0027, 0.7514, 0.3461], ["Si", 0.2529, 0.5018, 0.3498], ["Si", 0.5041, 0.2545, 0.3502], ["Si", 0.7503, 0.0021, 0.3493], ["Si", 0.5018, 0.7511, 0.35], ["Si", 0.7447, 0.4948, 0.3472], ["Si", 0.125, 0.125, 0.3039], ["Si", 0.375, 0.375, 0.3039], ["Si", 0.125, 0.625, 0.3039], ["Si", 0.375, 0.875, 0.3039], ["Si", 0.625, 0.125, 0.3039], ["Si", 0.875, 0.375, 0.3039], ["Si", 0.625, 0.625, 0.3039], ["Si", 0.875, 0.875, 0.3039], ["Si", 0.0, 0.0, 0.2605], ["Si", 0.25, 0.25, 0.2605], ["Si", 0.0, 0.5, 0.2605], ["Si", 0.25, 0.75, 0.2605], ["Si", 0.5, 0.0, 0.2605], ["Si", 0.75, 0.25, 0.2605], ["Si", 0.5, 0.5, 0.2605], ["Si", 0.75, 0.75, 0.2605], ["Si", 0.125, 0.375, 0.2171], ["Si", 0.375, 0.125, 0.2171], ["Si", 0.125, 0.875, 0.2171], ["Si", 0.375, 0.625, 0.2171], ["Si", 0.625, 0.375, 0.2171], ["Si", 0.875, 0.125, 0.2171], ["Si", 0.625, 0.875, 0.2171], ["Si", 0.875, 0.625, 0.2171], ["Si", 0.0, 0.25, 0.1737], ["Si", 0.25, 0.0, 0.1737], ["Si", 0.0, 0.75, 0.1737], ["Si", 0.25, 0.5, 0.1737], ["Si", 0.5, 0.25, 0.1737], ["Si", 0.75, 0.0, 0.1737], ["Si", 0.5, 0.75, 0.1737], ["Si", 0.75, 0.5, 0.1737], ["Si", 0.125, 0.125, 0.1303], ["Si", 0.375, 0.375, 0.1303], ["Si", 0.125, 0.625, 0.1303], ["Si", 0.375, 0.875, 0.1303], ["Si", 0.625, 0.125, 0.1303], ["Si", 0.875, 0.375, 0.1303], ["Si", 0.625, 0.625, 0.1303], ["Si", 0.875, 0.875, 0.1303], ["Si", 0.9995, 0.9961, 0.0865], ["Si", 0.2522, 0.2515, 0.0877], ["Si", 0.9984, 0.5006, 0.0849], ["Si", 0.2525, 0.7491, 0.0877], ["Si", 0.4982, 0.001, 0.0881], ["Si", 0.748, 0.2538, 0.086], ["Si", 0.4981, 0.5009, 0.0863], ["Si", 0.7574, 0.748, 0.0862], ["Si", 0.132, 0.3765, 0.0441], ["Si", 0.3783, 0.1288, 0.0443], ["Si", 0.1292, 0.8691, 0.0437], ["Si", 0.377, 0.6304, 0.0433], ["Si", 0.6223, 0.38, 0.0413], ["Si", 0.8722, 0.1225, 0.0448], ["Si", 0.6298, 0.8798, 0.0478], ["Si", 0.8796, 0.6276, 0.0375], ["Si", 0.0209, 0.2265, 0.0065], ["Si", 0.2324, 0.0201, 0.0048], ["Si", 0.0383, 0.7283, 0.9956], ["Si", 0.2424, 0.517, 0.9998], ["Si", 0.519, 0.2316, 0.9991], ["Si", 0.726, 0.02, 0.0018], ["Si", 0.5207, 0.7487, 0.004], ["Si", 0.7187, 0.5315, 0.9983], ["O", 0.0175, 0.6884, 0.7498], ["O", 0.8116, 0.6371, 0.5449], ["O", 0.9354, 0.8092, 0.8696], ["O", 0.9536, 0.11, 0.8147], ["O", 0.1835, 0.6287, 0.6898], ["O", 0.3076, 0.8309, 0.7965], ["O", 0.4203, 0.3163, 0.7051], ["O", 0.914, 0.2957, 0.875], ["O", 0.5318, 0.0388, 0.9101], ["O", 0.8203, 0.7739, 0.4753], ["Al", 0.8403, 0.8004, 0.6513], ["Al", 0.4152, 0.9279, 0.9267], ["O", 0.7456, 0.469, 0.8586], ["O", 0.356, 0.3427, 0.7797], ["Si", 0.536, 0.7476, 0.8648], ["O", 0.451, 0.0622, 0.669], ["O", 0.3241, 0.8685, 0.5929], ["O", 0.8162, 0.8371, 0.7078], ["Al", 0.4452, 0.7581, 0.7703], ["Al", 0.2601, 0.4021, 0.5181], ["Al", 0.5146, 0.2063, 0.6724], ["O", 0.7901, 0.0254, 0.8692], ["O", 0.0145, 0.7941, 0.949], ["O", 0.5637, 0.5212, 0.6796], ["O", 0.9945, 0.7774, 0.6431], ["O", 0.3885, 0.2958, 0.8726], ["O", 0.4947, 0.1317, 0.7477], ["O", 0.2699, 0.5473, 0.4977], ["Al", 0.2764, 0.9069, 0.8458], ["O", 0.8799, 0.3898, 0.7958], ["O", 0.1981, 0.6562, 0.599], ["Al", 0.7878, 0.5328, 0.5859], ["Al", 0.426, 0.2615, 0.5829], ["O", 0.6788, 0.1735, 0.6786], ["Si", 0.8689, 0.7548, 0.5238], ["Al", 0.1884, 0.062, 0.9111], ["O", 0.4224, 0.6606, 0.5632], ["O", 0.4649, 0.2642, 0.9524], ["O", 0.1263, 0.1251, 0.4453], ["Si", 0.1074, 0.8574, 0.5007], ["O", 0.6214, 0.7113, 0.7365], ["O", 0.8622, 0.3072, 0.7242], ["O", 0.508, 0.0579, 0.4812], ["O", 0.4121, 0.8301, 0.8789], ["O", 0.607, 0.9691, 0.5514], ["O", 0.9717, 0.5251, 0.5996], ["Al", 0.047, 0.0827, 0.706], ["Al", 0.3551, 0.2135, 0.7435], ["O", 0.7645, 0.4207, 0.6358], ["O", 0.6885, 0.2478, 0.77], ["Al", 0.9942, 0.3371, 0.755], ["O", 0.1142, 0.1091, 0.9954], ["O", 0.7786, 0.6526, 0.6382], ["O", 0.5927, 0.4694, 0.7584], ["O", 0.1642, 0.2433, 0.8254], ["Si", 0.1236, 0.5289, 0.8708], ["O", 0.0602, 0.9372, 0.7347], ["O", 0.5612, 0.6302, 0.8948], ["O", 0.0357, 0.1127, 0.9002], ["O", 0.5212, 0.4914, 0.4911], ["Al", 0.1256, 0.6043, 0.5035], ["Al", 0.7858, 0.0942, 0.644], ["O", 0.28, 0.9869, 0.9543], ["O", 0.1022, 0.4315, 0.5376], ["O", 0.3225, 0.0472, 0.8741], ["Al", 0.7505, 0.3939, 0.7583], ["O", 0.4779, 0.8293, 0.9634], ["O", 0.3866, 0.3944, 0.5541], ["O", 0.7658, 0.9357, 0.6301], ["O", 0.0488, 0.2802, 0.601], ["O", 0.7126, 0.0356, 0.7571], ["O", 0.3972, 0.7, 0.6461], ["O", 0.8908, 0.0888, 0.6893], ["O", 0.0108, 0.9389, 0.4746], ["Si", 0.0947, 0.1311, 0.8023], ["O", 0.6177, 0.4996, 0.5792], ["Al", 0.6905, 0.8625, 0.7464], ["Al", 0.0686, 0.6401, 0.6317], ["Al", 0.7457, 0.2462, 0.5465], ["O", 0.6272, 0.13, 0.9917], ["O", 0.6398, 0.637, 0.4442], ["Al", 0.2173, 0.9226, 0.7575], ["O", 0.3762, 0.8793, 0.4477], ["O", 0.777, 0.5285, 0.7221], ["O", 0.3145, 0.4584, 0.96], ["Al", 0.058, 0.2786, 0.9166], ["Si", 0.3355, 0.7171, 0.5993], ["O", 0.2339, 0.4993, 0.8381], ["Al", 0.4333, 0.4471, 0.742], ["O", 0.7575, 0.2164, 0.4918], ["Si", 0.1609, 0.1912, 0.6194], ["O", 0.572, 0.2112, 0.5488], ["O", 0.2716, 0.2806, 0.4827], ["O", 0.1689, 0.0019, 0.8077], ["O", 0.2141, 0.2175, 0.9284], ["Si", 0.2704, 0.9856, 0.569], ["O", 0.7848, 0.1309, 0.5873], ["O", 0.7445, 0.486, 0.9493], ["O", 0.755, 0.9602, 0.9554], ["O", 0.0711, 0.1883, 0.7524], ["O", 0.1277, 0.42, 0.9052], ["Si", 0.0727, 0.5807, 0.7204], ["Al", 0.4581, 0.1422, 0.8717], ["Al", 0.9104, 0.1317, 0.8668], ["O", 0.1581, 0.8979, 0.8878], ["O", 0.1862, 0.7557, 0.4729], ["Al", 0.4858, 0.5265, 0.5439], ["Al", 0.75, 0.9688, 0.5743], ["Al", 0.6034, 0.4424, 0.6319], ["O", 0.5251, 0.7139, 0.816], ["O", 0.9713, 0.2858, 0.963], ["Al", 0.6785, 0.5304, 0.9029], ["O", 0.8179, 0.842, 0.7882], ["O", 0.3862, 0.0852, 0.5568], ["Al", 0.9381, 0.8251, 0.7453], ["Al", 0.6803, 0.9737, 0.9075], ["O", 0.1302, 0.1569, 0.6682], ["O", 0.5267, 0.3007, 0.6267], ["O", 0.5239, 0.8981, 0.7508], ["O", 0.1338, 0.6677, 0.8889], ["O", 0.0295, 0.7442, 0.5252], ["Si", 0.9993, 0.3964, 0.5732], ["Si", 0.0545, 0.7903, 0.8988], ["O", 0.2923, 0.2518, 0.6137], ["O", 0.2045, 0.9393, 0.5254], ["O", 0.394, 0.6121, 0.7396], ["O", 0.9836, 0.5242, 0.8517], ["O", 0.1643, 0.0618, 0.5929], ["Al", 0.7786, 0.1639, 0.724], ["O", 0.1373, 0.6187, 0.9859], ["O", 0.855, 0.8811, 0.5491], ["O", 0.8519, 0.3726, 0.5582], ["Al", 0.8358, 0.527, 0.6685], ["O", 0.3173, 0.8464, 0.7168], ["Al", 0.4224, 0.9839, 0.7155], ["Al", 0.2852, 0.3504, 0.8308], ["Al", 0.332, 0.3271, 0.9289], ["O", 0.0955, 0.4549, 0.7467], ["Si", 0.6322, 0.5745, 0.7211], ["Si", 0.5234, 0.0743, 0.532], ["Si", 0.8809, 0.42, 0.8475], ["Al", 0.8122, 0.8723, 0.8435], ["O", 0.284, 0.0676, 0.7386], ["O", 0.6634, 0.8377, 0.8719], ["O", 0.6195, 0.6426, 0.9897], ["O", 0.5568, 0.1175, 0.8283], ["O", 0.0116, 0.566, 0.4691], ["O", 0.8797, 0.3779, 0.4473], ["Al", 0.3266, 0.6956, 0.6941], ["O", 0.9899, 0.5432, 0.6786], ["Si", 0.6074, 0.1256, 0.7807]]}, "structure_after_r2scan": {"lattice_angstrom": [[10.88, 0.0, 0.0], [0.0, 10.88, 0.0], [0.0, 0.0, 31.322]], "sites_fractional": [["Si", 0.028, 0.0216, 0.427], ["Si", 0.2253, 0.2337, 0.4338], ["Si", 0.9659, 0.4787, 0.4297], ["Si", 0.2694, 0.7837, 0.4262], ["Si", 0.4694, 0.9877, 0.4343], ["Si", 0.7718, 0.2633, 0.4415], ["Si", 0.5286, 0.5269, 0.4404], ["Si", 0.7383, 0.7304, 0.4307], ["Si", 0.1209, 0.3763, 0.3913], ["Si", 0.3717, 0.1316, 0.3909], ["Si", 0.1284, 0.8817, 0.3829], ["Si", 0.3763, 0.6206, 0.3952], ["Si", 0.6238, 0.3717, 0.3975], ["Si", 0.8695, 0.1255, 0.3931], ["Si", 0.6244, 0.8819, 0.3945], ["Si", 0.8694, 0.6219, 0.386], ["Si", 0.9977, 0.2489, 0.3478], ["Si", 0.2565, 0.0076, 0.3441], ["Si", 0.9989, 0.7481, 0.3456], ["Si", 0.25, 0.5006, 0.3489], ["Si", 0.5027, 0.2533, 0.3491], ["Si", 0.7483, 0.0003, 0.3485], ["Si", 0.4998, 0.7509, 0.3496], ["Si", 0.7423, 0.4925, 0.347], ["Si", 0.125, 0.125, 0.3039], ["Si", 0.375, 0.375, 0.3039], ["Si", 0.125, 0.625, 0.3039], ["Si", 0.375, 0.875, 0.3039], ["Si", 0.625, 0.125, 0.3039], ["Si", 0.875, 0.375, 0.3039], ["Si", 0.625, 0.625, 0.3039], ["Si", 0.875, 0.875, 0.3039], ["Si", 0.0, 0.0, 0.2605], ["Si", 0.25, 0.25, 0.2605], ["Si", 0.0, 0.5, 0.2605], ["Si", 0.25, 0.75, 0.2605], ["Si", 0.5, 0.0, 0.2605], ["Si", 0.75, 0.25, 0.2605], ["Si", 0.5, 0.5, 0.2605], ["Si", 0.75, 0.75, 0.2605], ["Si", 0.125, 0.375, 0.2171], ["Si", 0.375, 0.125, 0.2171], ["Si", 0.125, 0.875, 0.2171], ["Si", 0.375, 0.625, 0.2171], ["Si", 0.625, 0.375, 0.2171], ["Si", 0.875, 0.125, 0.2171], ["Si", 0.625, 0.875, 0.2171], ["Si", 0.875, 0.625, 0.2171], ["Si", 0.0, 0.25, 0.1737], ["Si", 0.25, 0.0, 0.1737], ["Si", 0.0, 0.75, 0.1737], ["Si", 0.25, 0.5, 0.1737], ["Si", 0.5, 0.25, 0.1737], ["Si", 0.75, 0.0, 0.1737], ["Si", 0.5, 0.75, 0.1737], ["Si", 0.75, 0.5, 0.1737], ["Si", 0.125, 0.125, 0.1303], ["Si", 0.375, 0.375, 0.1303], ["Si", 0.125, 0.625, 0.1303], ["Si", 0.375, 0.875, 0.1303], ["Si", 0.625, 0.125, 0.1303], ["Si", 0.875, 0.375, 0.1303], ["Si", 0.625, 0.625, 0.1303], ["Si", 0.875, 0.875, 0.1303], ["Si", 0.0001, 0.9946, 0.0866], ["Si", 0.2523, 0.2509, 0.0873], ["Si", 0.999, 0.4996, 0.0849], ["Si", 0.253, 0.7473, 0.0874], ["Si", 0.4979, 0.0007, 0.088], ["Si", 0.7481, 0.2518, 0.0859], ["Si", 0.499, 0.4989, 0.0861], ["Si", 0.757, 0.7474, 0.0861], ["Si", 0.1287, 0.3729, 0.0434], ["Si", 0.3773, 0.1266, 0.0433], ["Si", 0.1273, 0.8657, 0.0433], ["Si", 0.3744, 0.6247, 0.0428], ["Si", 0.6217, 0.3764, 0.0405], ["Si", 0.8699, 0.1175, 0.0446], ["Si", 0.6263, 0.8762, 0.0476], ["Si", 0.8784, 0.6252, 0.0374], ["Si", 0.0169, 0.2223, 0.0063], ["Si", 0.2288, 0.0177, 0.0047], ["Si", 0.0364, 0.7232, 0.9956], ["Si", 0.2388, 0.5122, 0.9991], ["Si", 0.5187, 0.2274, 0.9978], ["Si", 0.7226, 0.015, 0.0019], ["Si", 0.5181, 0.7425, 0.0044], ["Si", 0.718, 0.5286, 0.998], ["O", 0.9964, 0.6738, 0.7475], ["O", 0.8039, 0.6285, 0.543], ["O", 0.9267, 0.8026, 0.8687], ["O", 0.94, 0.1006, 0.8158], ["O", 0.1747, 0.6173, 0.6922], ["O", 0.2945, 0.8232, 0.7971], ["O", 0.4139, 0.3031, 0.7059], ["O", 0.9009, 0.2885, 0.8745], ["O", 0.5223, 0.0287, 0.9104], ["O", 0.8132, 0.7694, 0.4736], ["Al", 0.8254, 0.7929, 0.651], ["Al", 0.4078, 0.9178, 0.9276], ["O", 0.7342, 0.4638, 0.8584], ["O", 0.3421, 0.3344, 0.7788], ["Si", 0.5252, 0.7399, 0.8648], ["O", 0.4392, 0.0549, 0.6709], ["O", 0.3069, 0.8617, 0.5901], ["O", 0.804, 0.8311, 0.7074], ["Al", 0.4298, 0.7491, 0.771], ["Al", 0.2386, 0.391, 0.5184], ["Al", 0.5018, 0.1989, 0.6706], ["O", 0.7807, 0.0157, 0.8703], ["O", 0.0069, 0.7857, 0.9485], ["O", 0.5495, 0.5119, 0.6774], ["O", 0.9779, 0.769, 0.6393], ["O", 0.3798, 0.2891, 0.8716], ["O", 0.4746, 0.1139, 0.7531], ["O", 0.2466, 0.5429, 0.5044], ["Al", 0.2662, 0.9, 0.8463], ["O", 0.8634, 0.3782, 0.7951], ["O", 0.1838, 0.649, 0.5989], ["Al", 0.776, 0.5152, 0.5809], ["Al", 0.4049, 0.2552, 0.5824], ["O", 0.6651, 0.1655, 0.6764], ["Si", 0.8565, 0.7493, 0.5223], ["Al", 0.182, 0.0575, 0.9109], ["O", 0.4095, 0.6532, 0.5638], ["O", 0.4649, 0.2585, 0.9503], ["O", 0.1248, 0.1246, 0.444], ["Si", 0.0933, 0.864, 0.498], ["O", 0.6161, 0.7003, 0.735], ["O", 0.8471, 0.2954, 0.7232], ["O", 0.4961, 0.0547, 0.4806], ["O", 0.4019, 0.8231, 0.879], ["O", 0.5866, 0.9621, 0.5516], ["O", 0.9603, 0.5101, 0.595], ["Al", 0.0309, 0.0691, 0.7065], ["Al", 0.3427, 0.2023, 0.7439], ["O", 0.7501, 0.4148, 0.6324], ["O", 0.6698, 0.2402, 0.7669], ["Al", 0.9773, 0.3244, 0.7545], ["O", 0.1116, 0.1065, 0.9936], ["O", 0.7634, 0.6465, 0.6384], ["O", 0.5805, 0.4614, 0.7566], ["O", 0.151, 0.2359, 0.8244], ["Si", 0.1109, 0.522, 0.8691], ["O", 0.0454, 0.9244, 0.7353], ["O", 0.5505, 0.6216, 0.8942], ["O", 0.0295, 0.1086, 0.8997], ["O", 0.5012, 0.4912, 0.4889], ["Al", 0.1182, 0.6232, 0.4975], ["Al", 0.7736, 0.0864, 0.6425], ["O", 0.2745, 0.9821, 0.9537], ["O", 0.0896, 0.3679, 0.5387], ["O", 0.3133, 0.0424, 0.8724], ["Al", 0.7368, 0.3845, 0.7566], ["O", 0.4738, 0.819, 0.9628], ["O", 0.3705, 0.3866, 0.5532], ["O", 0.7504, 0.9276, 0.6295], ["O", 0.0194, 0.2646, 0.6086], ["O", 0.6973, 0.0271, 0.7567], ["O", 0.3812, 0.6988, 0.6459], ["O", 0.8761, 0.0786, 0.6882], ["O", 0.9979, 0.9444, 0.4718], ["Si", 0.0804, 0.1222, 0.8027], ["O", 0.6037, 0.4904, 0.5758], ["Al", 0.6779, 0.8518, 0.7461], ["Al", 0.0471, 0.6306, 0.6267], ["Al", 0.7285, 0.2342, 0.5442], ["O", 0.6272, 0.1265, 0.9895], ["O", 0.6312, 0.6357, 0.4449], ["Al", 0.203, 0.9141, 0.7579], ["O", 0.3693, 0.8795, 0.4464], ["O", 0.7638, 0.5143, 0.7189], ["O", 0.3077, 0.4529, 0.9584], ["Al", 0.0517, 0.273, 0.9168], ["Si", 0.3202, 0.7111, 0.5989], ["O", 0.2215, 0.4908, 0.8366], ["Al", 0.4212, 0.4373, 0.7418], ["O", 0.7427, 0.2106, 0.4892], ["Si", 0.142, 0.1808, 0.6211], ["O", 0.5575, 0.2055, 0.5477], ["O", 0.273, 0.2845, 0.4788], ["O", 0.1551, 0.9936, 0.8076], ["O", 0.2092, 0.2142, 0.927], ["Si", 0.2545, 0.9817, 0.5679], ["O", 0.7674, 0.1206, 0.5857], ["O", 0.7428, 0.4834, 0.9487], ["O", 0.7503, 0.9514, 0.9557], ["O", 0.0527, 0.1757, 0.7526], ["O", 0.1125, 0.416, 0.9042], ["Si", 0.0577, 0.5691, 0.7182], ["Al", 0.4503, 0.1354, 0.873], ["Al", 0.8994, 0.1243, 0.8682], ["O", 0.1488, 0.8922, 0.8878], ["O", 0.1751, 0.7613, 0.4698], ["Al", 0.4665, 0.519, 0.542], ["Al", 0.7301, 0.9586, 0.5739], ["Al", 0.5889, 0.4359, 0.629], ["O", 0.5141, 0.7073, 0.8157], ["O", 0.9645, 0.2791, 0.9627], ["Al", 0.6692, 0.5244, 0.9034], ["O", 0.8036, 0.8327, 0.7883], ["O", 0.3701, 0.0825, 0.5566], ["Al", 0.9228, 0.8135, 0.7457], ["Al", 0.6714, 0.9642, 0.9086], ["O", 0.1207, 0.137, 0.6694], ["O", 0.5087, 0.2947, 0.6253], ["O", 0.5116, 0.8839, 0.75], ["O", 0.1226, 0.6616, 0.8862], ["O", 0.0184, 0.7491, 0.5225], ["Si", 0.9842, 0.3715, 0.5736], ["Si", 0.0455, 0.7838, 0.8984], ["O", 0.2708, 0.247, 0.6138], ["O", 0.192, 0.9423, 0.523], ["O", 0.3857, 0.6043, 0.7393], ["O", 0.9724, 0.5153, 0.8485], ["O", 0.1477, 0.0557, 0.592], ["Al", 0.7625, 0.1538, 0.7225], ["O", 0.1357, 0.615, 0.9841], ["O", 0.8356, 0.8735, 0.548], ["O", 0.8359, 0.3574, 0.5569], ["Al", 0.8232, 0.5188, 0.6656], ["O", 0.3038, 0.8373, 0.7178], ["Al", 0.4091, 0.9749, 0.7169], ["Al", 0.2733, 0.3418, 0.8306], ["Al", 0.3297, 0.3208, 0.9287], ["O", 0.0762, 0.4414, 0.7436], ["Si", 0.6201, 0.5649, 0.7187], ["Si", 0.5076, 0.0698, 0.5313], ["Si", 0.868, 0.4118, 0.8467], ["Al", 0.8013, 0.8648, 0.8438], ["O", 0.2679, 0.0581, 0.7382], ["O", 0.6524, 0.8298, 0.8719], ["O", 0.6183, 0.6392, 0.9887], ["O", 0.5562, 0.1159, 0.8309], ["O", 0.0023, 0.5549, 0.4715], ["O", 0.8729, 0.3727, 0.4473], ["Al", 0.3137, 0.6882, 0.6944], ["O", 0.9789, 0.5362, 0.6744], ["Si", 0.5957, 0.118, 0.782]]}, "definitions": "The barrier for holes is the channel's valence edge less the insulator's, and that for electrons is the insulator's conduction edge less the channel's. By our own rule, the glass's valence edge passes over one filled level for every 20 anions, which in oxides usually puts it 0.2 to 0.7 eV under the highest, and with nitrogen can put it further. Its conduction edge passes over up to as many empty levels that are spread over fewer than ten atoms.", "run_times": ["r²SCAN and HSE06 on the channel's crystal in our DFT code (8 atoms): 26 s on 16 vCPUs (Intel Xeon).", "melt, quench and vibrations of the glass with PET-MAD, 6 runs (122 atoms): 1,939 to 2,261 s each on 4 vCPUs (AMD EPYC, Intel Xeon).", "r²SCAN relaxation of the glass in our DFT code, 6 runs (122 atoms): 97 to 336 s each on 16 vCPUs (AMD EPYC, Intel Xeon).", "levels of the glass in our DFT code, once with HSE06 and twice with dielectric-dependent PBE0, 6 runs (122 atoms): 254 to 381 s each on 16 vCPUs (Intel Xeon).", "melt and quench of the insulator on the channel with PET-MAD, 10 runs (239 atoms): 559 to 1,452 s each on 16 vCPUs (AMD EPYC, Intel Xeon).", "r²SCAN relaxation of the stack in our DFT code, 10 runs (239 atoms): 75 to 259 s each on 16 vCPUs (AMD EPYC, Intel Xeon)."]}